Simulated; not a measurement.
{"formula": "Fr3Rb2Br5", "space_group": "C2/m", "property": "band gap", "method": {"name": "HSE06, without phonons or spin–orbit coupling, but for the values that name the coupling", "program": "dft"}, "notes": ["The change that spin–orbit coupling makes to the gap is from HSE06 made self-consistent with it.", "The remaining notes are on the crystal's structure and ground state.", "Nearly all the compounds of Fr from which the hull is built are copies of like elements' compounds, so a missing competing phase is likelier than usual."], "structure": {"cell": {"a": 16.715, "b": 5.045, "c": 12.509, "beta": 119.87}, "sites": [["Fr", "2a", 0, 0, 0], ["Fr", "4i", 0.2092, 0, 0.7967], ["Rb", "4i", 0.4021, 0, 0.5926], ["Br", "2c", 0, 0, 0.5], ["Br", "4i", 0.1939, 0, 0.3195], ["Br", "4i", 0.4053, 0, 0.1162]], "relaxed_in": "r²SCAN+rVV10", "starting_structure": "a guess, made by putting other elements into another crystal's structure, with its cell estimated from like compounds, by learned potentials and a fit to DFT's volumes"}, "values": {"band_gap_eV": 5.17, "gap_type": "direct", "valence_top_at": "Γ", "conduction_bottom_at": "Γ", "least_direct_gap_eV": 5.17, "band_gap_with_spin_orbit_eV": 4.93, "gap_type_with_spin_orbit": "indirect, but nearly direct", "least_direct_gap_with_spin_orbit_eV": 4.96}, "ground_state": {"method": "r²SCAN+rVV10", "program": "dft", "energy_above_hull_meV_per_atom": 41, "band_gap_eV": 4.49, "band_gap_with_spin_orbit_eV": 4.28, "magnetic_order": "none"}, "notes_on_the_results": {"on_the_method": {"known_error": "In our tests on ten ionic halides to which it gave 4 to 6 eV, HSE06 was 1.1 to 2.6 eV narrower than the measured band gap."}}, "run_times": {"this_property": ["HSE06 single point with band energies, 2 runs (10 atoms): 12 s (10 k-points, bands at 1 k-point) and 25 s (16 k-points, bands at 4 k-points) on 16 vCPUs (Intel Xeon).", "HSE06+SOC single point with band energies (10 atoms, 10 k-points, bands at 1 k-point): 8.9 min on 32 vCPUs (Intel Xeon).", "Together these used 4.9 vCPU-hours."]}}